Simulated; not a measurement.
{"formula": "BiP", "space_group": "C2/m", "property": "relaxed structure and formation energy", "method": {"name": "r²SCAN+rVV10", "program": "our DFT code"}, "notes": ["A learned potential took the relaxation's first steps, and DFT finished it. No distortion of lower symmetry was looked for, except any that an order of spins or orbitals brings, so the crystal may be unstable against one.", "The values with spin–orbit coupling rest on a further run, with no atom moved. All the others leave it out. In our tests on six compounds, our DFT code and VASP differed by 0.01 eV per atom on average in the coupling's effect on the formation energy.", "The hull is built from a list of measured and predicted phases of these elements, in the same method. Most of those were relaxed by a learned potential and then loosely by DFT, which in a few left the potential's cell as it was.", "Without spin–orbit coupling, which lowers free atoms of Tl, Pb, Bi and Po, the cohesive energy is too high.", "The states at the Fermi level are averaged over about 0.1 eV."], "values": {"formation_energy_eV_per_atom": 0.08, "energy_above_hull_meV_per_atom": 80, "cohesive_energy_eV_per_atom": 2.97, "band_gap_eV": 0.0, "states_at_fermi_level_per_eV_per_atom": 0.22, "unenhanced_sommerfeld_coefficient_mJ_per_K2_per_mol_of_atoms": 0.51, "density_g_per_cm3": 6.9, "volume_Å3_per_atom": 28.88, "magnetic_order": "none", "formation_energy_with_spin_orbit_eV_per_atom": 0.095, "band_gap_with_spin_orbit_eV": 0.0, "states_at_fermi_level_with_spin_orbit_per_eV_per_atom": 0.28, "dimensions_of_bonding": 3, "is_polar": false, "nearest_neighbours_Å": {"P–P": 2.21, "Bi–P": 2.69}, "neighbours": {"Bi": "1 P at 2.69 Å and 4 Bi (1 at 3.18, 2 at 3.25 and 1 at 3.30 Å)", "P": "2 P at 2.21 Å (94° apart) and 1 Bi at 2.69 Å"}, "lowest_mixture_of_other_formulas": [{"formula": "Bi", "share_of_atoms": 0.5}, {"formula": "P", "share_of_atoms": 0.5}], "energy_above_that_mixture_meV_per_atom": 80}, "structure": {"cell": {"a": 11.712, "b": 3.246, "c": 6.467, "beta": 109.99}, "sites": [["Bi", "4i", 0.0116, 0, 0.2526], ["P", "4i", 0.232, 0, 0.8769]], "relaxed_in": "r²SCAN+rVV10", "before_relaxation": {"source": "a calculated one from the Alexandria database", "space_group": "C2/m", "cell": {"a": 11.927, "b": 3.275, "c": 6.612, "beta": 107.47}, "sites": [["Bi", "4i", 0.0013, 0, 0.245], ["P", "4i", 0.2372, 0, 0.8811]]}}, "notes_on_the_results": {"notes": ["The formation energy is relative to rhombohedral Bi and black P (measured enthalpies usually start from red P or else from white P, which lies higher).", "Another structure of this formula, one built by analogy with a form of BiSb, in space group R3m, lies 18 meV per atom below the crystal. That structure has a formation energy of 0.062 eV per atom and 25.7 Å³ per atom, and is listed with 2 atoms in its primitive cell. On its own mesh of k-points, that structure's gap is 0.5 eV in r²SCAN+rVV10 (a full calculation, which looks between those k-points, may find it up to 1 eV narrower, or closed).", "No moments survive from a start with parallel spins."], "on_the_method": {"known_error": "On compounds with a large volume per atom in our tests, it missed measured formation enthalpies by 0.06 eV per atom and volumes by 1.7% on average. Its competing phases and elements may have used any of our builds. Put on one zero, their energies agreed within 0.13 meV per atom in nine of ten, but about one magnetic run in fifty ended in another state."}}, "run_times": {"relaxation_and_ground_state": ["The learned potential PET-MAD, first guess at the structure, which DFT may not use (4 atoms): 16 s on 4 vCPUs (AMD EPYC).", "Our DFT code, r²SCAN+rVV10 single point, 3 runs (4 atoms): from 9 s (288 k-points, light settings) to 15 s (288 k-points, spin-polarised, light settings) on 4 vCPUs (Intel Xeon), summing to 36 s.", "Our DFT code, r²SCAN+rVV10 relaxation, 3 runs (4 atoms): from 10 s (392 k-points, 7 steps) to 29 s (1,760 k-points, 8 steps) on 16 vCPUs (Intel Xeon), summing to 53 s.", "Our DFT code, r²SCAN+rVV10 single point with band energies (4 atoms, 432 k-points, bands at 488 k-points): 8 s on 16 vCPUs (Intel Xeon).", "Our DFT code, r²SCAN+rVV10 single point with density of states (4 atoms, 1,323 k-points): 31 s on 16 vCPUs (Intel Xeon).", "Our DFT code, r²SCAN+rVV10+SOC single point with density of states (4 atoms, 1,323 k-points): 29 s on 16 vCPUs (Intel Xeon).", "Together these used 36 vCPU-minutes."]}}